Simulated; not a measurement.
{"fragment": "SiH2CH3", "formula": "SiCH5", "covered_by": "PF3*, 7 in the cell, or 4.4 a nm²", "face": "MnP-type RhSi(011)", "about": "Part of a network of reactions for the thermal atomic layer deposition of RhSi on itself. The slab was cut from the crystal at rev-vdW-DF2's lattice (a = 5.570, b = 3.107, c = 6.393 Å), and is 7.0 Å thick, with its lowest 50% of atoms held and Si outermost. In rev-vdW-DF2 it had the lowest surface energy of 38 endings of 9 low-index faces that aren't polar, each in its smallest cell, at chemical potentials midway between those of the film's equilibria with its two neighbouring solids. In rev-vdW-DF2's tests of this slab with Cl, CO and an adatom, a finer k-mesh than the energies' moved an energy of adsorption by up to 0.02 eV (1.2%), and more held layers by 0.05 eV (3.8%), where the percentages are of those energies' mean size. The film is taken to be this form of the crystal, though it may grow in another, or be amorphous.", "method": "Plane-wave PAW DFT in our DFT code. rev-vdW-DF2 made the structures and vibrations, from starts that learned potentials proposed, and r²SCAN+rVV10, optB88-vdW and RPBE are single points on those structures. optB88-vdW is close kin to rev-vdW-DF2, so their agreement shows little. RPBE has no dispersion, so it binds large fragments too weakly, to the slab and to each other. A star marks what is adsorbed. Energies are electronic, with no zero-point energy unless they say so. PET-MAD ran with D3 dispersion. The slab is Rh48Si48, with its lowest 48 atoms held, in a cell of 1.58 nm² by 25 Å, with a dipole correction. Its k-mesh is 2×2 shifted for structures and 2×2 shifted for energies, which are extrapolated from a Gaussian smearing of 0.2 eV. Each energy had a search for lower electronic states. rev-vdW-DF2's also tested for a magnet, and the other methods have spin only where it found one. In a bond or a structure the slab's atoms are marked (s) and the layer's (l), and z is from the slab's highest atom under the layer alone. Atoms count as bonded within 1.22 times the sum of their covalent radii plus 0.1 Å, and hollows of different stacking aren't told apart. Wavenumbers are with the slab held still, so by the reduced mass the stretch of a bond to one of its atoms is too low, by up to about half where that atom is much the lighter. The layer is held still too, so the stretch of a heavy atom's bond to one of its light atoms can be several times too low. The layer's copies are spectators, and whatever the equation names is added to them. Every structure has that same count, which stay whole on the slab but are arranged anew, and its energy is taken against the layer alone, as its own search arranged it, which needn't be the lowest way. What is added can squeeze the spectators into the rest of a small cell, which can cost more than on a wide face at this coverage. Only a metal atom that is added, bare or in a complex, may bond to spectators, and not if one of its ligands is their like. Any other bond to one counts as another species, and so as another step. Whether such a layer would form, or last at a process's temperature, isn't tested here.", "the_layer_alone_in_rev-vdW-DF2": {"copies_by_their_bonds": {"P to 1 Rh": 7}}, "known_errors": ["Against 9 binding energies of H, O and small molecules on Ru, Rh and Ir, derived from measurements, the mean absolute error was 0.33 eV (29% of the mean size) in rev-vdW-DF2, 0.49 (43%) in r²SCAN+rVV10, 0.33 (29%) in optB88-vdW and 0.29 (25%) in RPBE. In rev-vdW-DF2, all of them were too strong. RPBE's error is mostly that of NH₃ and two alkanes, which it binds too weakly or not at all. In rev-vdW-DF2, 7 differences between them of over 0.2 eV (0.61 on average) were 25% off, and 100% had the right sign. So rev-vdW-DF2 missed our pass mark (0.2 eV and 25%, with differences under 50% off and 85% right in sign). Trends between faces are barely tested. No measured case had a halogen, a precursor or a large ligand, or was on Mo or a compound.", "That check is of clean faces. Among spectators only two values were checked, water's binding among O on Ru and CO's barrier to burning among O on Rh (with 0.44 of a layer, against the measured 0.5), and the mean absolute error was 0.18 eV (20% of the mean size) in rev-vdW-DF2, 0.33 (37%) in r²SCAN+rVV10, 0.18 (21%) in optB88-vdW and 0.27 (30%) in RPBE. These are too few for a pass.", "A lower arrangement may exist. A fragment that is no step's reactant has seldom had such a start.", "Of 161 random states and tops on covered faces, a search twice as long from another seed found one lower by over 0.1 eV for 29 (18%), by 1.12 eV at most, and only a higher one for 25. It found one for 1 of the 2 that had none.", "In 14 random cases with no spin in the narrower cells, VASP's r²SCAN+rVV10 gave the saddles' heights over their two ends within 0.008 eV of this program's on average (1.0% of their mean size), and 0.04 eV at worst."], "search": "The learned potential PET-MAD relaxed 64 starts, and then 32 changes to the lowest. Some were set aside, as a spectator broke up (10 starts). Another learned potential relaxed the lowest again. DFT relaxed 5 of the proposed structures.", "reaction": "CH4(g) + SiH4(g) → SiH2CH3* + 1.5 H2(g)", "its_energy_eV": {"covered": {"rev-vdW-DF2": -0.23, "r²SCAN+rVV10": -0.44, "optB88-vdW": -0.21, "RPBE": 0.98, "range": "1.42 eV, 305% of their mean size (0.23 eV without RPBE)", "signs": "differ, but only by RPBE's"}, "clean": {"rev-vdW-DF2": -1.03, "r²SCAN+rVV10": -1.14, "optB88-vdW": -0.93, "RPBE": -0.24}}, "rise_from_the_clean_face_eV": {"rev-vdW-DF2": 0.79, "r²SCAN+rVV10": 0.7, "optB88-vdW": 0.72, "RPBE": 1.23, "range": "0.53 eV, 62% of their mean size (0.09 eV without RPBE)", "signs": "agree"}, "in_rev-vdW-DF2": {"bonded": "Si to 1 Rh and 1 Si; H to 1 Si", "bonded_on_the_clean_face": "Si to 2 Rh; H to 1 Rh", "bonds_to_the_slab_Å": {"Si5–Rh(s)": [2.32], "Si5–Si(s)": [2.66], "H6–Si(s)": [1.66]}, "own_bonds_Å": {"C1–H2": 1.1, "C1–H3": 1.09, "C1–H4": 1.1, "C1–Si5": 1.87, "Si5–H6": 1.72, "Si5–H7": 1.49}, "bader_charge_e": 0.16, "bader_charges_e": {"C1": -0.73, "H2": 0.05, "H3": 0.06, "H4": 0.04, "Si5": 2.06, "H6": -0.68, "H7": -0.63}, "work_function_eV": {"the_layer_alone": 5.37, "with_it": 5.16}, "wavenumbers_cm-1": "114 125 165 176 213 302 574 653 694 730 783 861 1202 1231 1395 1397 1453 2186 2957 3033 3089", "to_the_nearest_spectators_Å": ["H3–F(l) 2.21", "H2–F(l) 2.71", "Si5–F(l) 3.06"], "structure_Å": "C1 0.00 0.00 3.12; H2 -0.84 -0.68 3.34; H3 0.90 -0.60 2.96; H4 0.16 0.64 4.00; Si5 -0.42 1.09 1.66; H6 1.07 1.94 1.65; H7 -1.29 2.19 2.15; Rh(s) -0.40 0.54 -0.60; Si(s) 1.61 1.80 0.09; F(l) 2.52 -2.07 2.61; F(l) -0.01 -3.23 2.95; F(l) -3.12 -0.05 2.54"}, "run_times": ["a search for a fragment's layers with the learned potential PET-MAD (144 atoms): 4,945 s on 16 vCPUs (AMD EPYC).", "anneals by molecular dynamics, and relaxations with a learned potential, and not DFT (124 atoms): 67 s on one shared H100.", "relaxations with a learned potential, and not DFT, 2 runs (124 to 131 atoms): 1 to 2 s each on one shared H100.", "rev-vdW-DF2 relaxation of a slab in our DFT code, 10 runs (124 to 131 atoms): 134 to 530 s each on 16 vCPUs (AMD EPYC, Intel Xeon).", "rev-vdW-DF2 single point on a slab in our DFT code, with a search for lower electronic states, 3 runs (124 to 131 atoms): 97 to 423 s each on 16 vCPUs (AMD EPYC, Intel Xeon).", "a search for a fragment's poses with the learned potential PET-MAD (103 atoms): 192 s on 16 vCPUs (AMD EPYC).", "a search for a fragment's poses among spectators with the learned potential PET-MAD (131 atoms): 978 s on 16 vCPUs (Intel Xeon).", "r²SCAN+rVV10 single point on a slab in our DFT code, with a search for lower electronic states, 2 runs (124 to 131 atoms): 178 to 180 s each on 16 vCPUs (AMD EPYC).", "optB88-vdW single point on a slab in our DFT code, with a search for lower electronic states, 2 runs (124 to 131 atoms): 60 to 85 s each on 16 vCPUs (AMD EPYC, Intel Xeon).", "RPBE single point on a slab in our DFT code, with a search for lower electronic states, 2 runs (124 to 131 atoms): 39 to 46 s each on 16 vCPUs (AMD EPYC).", "rev-vdW-DF2 force constants of an adsorbate by finite differences in our DFT code, 2 runs (131 atoms): 579 to 892 s each on 16 vCPUs (AMD EPYC, Intel Xeon)."]}